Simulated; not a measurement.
{"formula": "MnZrO3", "space_group": "R3c", "property": "lattice thermal conductivity", "of": {"temperature_K": 600}, "method": {"name": "the phonons' Boltzmann equation with three-phonon, four-phonon and isotope scattering but none by spins, and wave-like tunnelling between branches, on forces from r²SCAN+U", "program": "The DFT code, phono3py 4.13 and FourPhonon 1.3, with our own scripts for the force constants", "known_error": "In our test of r²SCAN near 300 K on 7 crystals with such strongly damped phonons, it was typically a factor of 1.4 from the measured value, and mostly too low. None of those was a metal or a magnet, or held hydrogen."}, "notes": ["The crystal is taken as perfectly ordered, and any mixing of its elements on one kind of site, as in a solid solution, would usually lower the conductivity, and greatly if their masses differ widely.", "The conductivity is a mean over directions, for the perfect lattice as it is at 0 K, whether or not that survives to this temperature.", "The force constants were fitted to the forces in 142 randomly displaced supercells, with Born charges found by perturbation theory with PBEsol+U, on the crystal as relaxed in that, with a U of 3.9 eV on Mn.", "The forces are those of the antiferromagnetic state that was calculated, at 0 K. Heat that the spins carry is left out, and so is their scattering of phonons. That scattering would lower the lattice's part, above all where the spins are disordered. In our test at 300 K, MnF₂, MnO and MnTe, and NiO and Fe₂O₃ with a U, came out at 0.7 to 1.4 times their measured conductivities, but Cr₂O₃ at 3.4 times.", "The strongest bonds set the cubic forces' share, which says little of a loosely held atom.", "The carriers' medians are weighted by the heat that each mode carries, and that of the free path needn't be the product of the other two. These medians follow whichever modes still carry the heat, so more scattering can raise them.", "Branches are counted from the lowest at each wavevector.", "The phonons' mesh has 1,089 wavevectors, and a listed mode's share of the heat is that of all its equivalent wavevectors together. The modes nearest Γ also stand for the longer waves that the mesh misses, so their shares, and those of the lowest frequencies, depend on the mesh.", "Tunnelling between branches is in the conductivity, and is left out of the shares of the heat and of the medians.", "The heat capacity and the diffusivity too are the vibrations' alone.", "Wavevectors q are in the reciprocal axes of the conventional cell.", "The remaining notes are on the crystal's structure and ground state.", "In our tests on oxides of divalent Mn or Ni, the gap in r²SCAN with a U was mostly too narrow, by up to 1.8 eV.", "r²SCAN+U can choose the wrong magnetic order, or give one to a crystal that really has none."], "caution": "Some of these results are doubtful; see the notes after them.", "values": {"conductivity_W_per_m_K": 3.6, "conductivity_by_axis_W_per_m_K": {"a": 3.5, "b": 3.5, "c": 3.8}, "isotopically_pure_conductivity_W_per_m_K": 3.6, "conductivity_in_100_nm_grains_W_per_m_K": 2.8, "conductivity_by_axis_within_one_100_nm_grain_W_per_m_K": {"a": 2.8, "b": 2.8, "c": 2.9}, "frequency_below_which_heat_is_carried_in_100_nm_grains_cm-1": {"50%": 84, "90%": 245}, "percent_of_heat_by_the_lowest_three_branches_in_100_nm_grains": 68, "lattice_thermal_diffusivity_mm2_per_s": 1.1, "isochoric_heat_capacity_MJ_per_m3_K": 3.19, "heat_carriers": {"median_free_path_nm": 18, "median_speed_km_per_s": 3.4, "median_lifetime_ps": 4.6, "percent_of_heat_capacity_that_carries_half_the_heat": 0.47}, "frequency_below_which_heat_is_carried_cm-1": {"50%": 69, "90%": 199}, "percent_of_heat_by_frequency_cm-1": {"0 to 50": 36, "50 to 100": 34, "100 to 150": 11, "150 to 200": 9, "200 to 250": 3, "250 to 300": 3, "over 300": 4}, "percent_of_heat_by_branch": {"1": 27, "2": 24, "3": 25, "4": 2, "5": 2, "6": 3, "7 to 30": 16}, "modes_that_carry_the_most_heat": [{"branch": 3, "at": "q = (1/11, 0, 0)", "equivalent_wavevectors": 6, "frequency_cm-1": 48, "speed_km_per_s": 7.3, "lifetime_ps": 14, "percent_of_heat": 7.8}, {"branch": 1, "at": "q = (1/11, 0, 0)", "equivalent_wavevectors": 6, "frequency_cm-1": 24, "speed_km_per_s": 3.7, "lifetime_ps": 43, "percent_of_heat": 5.9}, {"branch": 3, "at": "q = (0, 0, 1/3)", "equivalent_wavevectors": 2, "frequency_cm-1": 51, "speed_km_per_s": 6.4, "lifetime_ps": 21, "percent_of_heat": 4.2}, {"branch": 1, "at": "q = (1/11, 0, 1/3)", "equivalent_wavevectors": 6, "frequency_cm-1": 36, "speed_km_per_s": 3.5, "lifetime_ps": 32, "percent_of_heat": 4.2}, {"branch": 2, "at": "q = (1/11, 0, 0)", "equivalent_wavevectors": 6, "frequency_cm-1": 25, "speed_km_per_s": 3.7, "lifetime_ps": 23, "percent_of_heat": 3.3}, {"branch": 1, "at": "q = (0, 1/11, 1/3)", "equivalent_wavevectors": 6, "frequency_cm-1": 36, "speed_km_per_s": 3.4, "lifetime_ps": 26, "percent_of_heat": 3.2}, {"branch": 3, "at": "q = (1/11, 0, 1/3)", "equivalent_wavevectors": 6, "frequency_cm-1": 70, "speed_km_per_s": 6.7, "lifetime_ps": 5.1, "percent_of_heat": 2.4}, {"branch": 3, "at": "q = (0, 1/11, 1/3)", "equivalent_wavevectors": 6, "frequency_cm-1": 70, "speed_km_per_s": 6.6, "lifetime_ps": 4.9, "percent_of_heat": 2.3}], "heat_capacity_weighted_anharmonic_linewidth_percent_of_frequency": 6.0, "cubic_forces_at_classical_thermal_displacements_percent_of_harmonic": 22, "four_phonon_percent_of_heat_carrying_phonons_scattering": 14, "tunnelling_percent_of_conductivity": 19}, "structure": {"cell": {"a": 5.41, "c": 14.456}, "sites": [["Mn", "6a", 0, 0, 0], ["Zr", "6a", 0, 0, 0.2165], ["O", "18b", 0.044, 0.3547, 0.2825]], "relaxed_in": "r²SCAN+U (U = 1.7 eV on Mn)", "starting_structure": "a calculated one from the Materials Project"}, "ground_state": {"method": "r²SCAN+U", "program": "dft", "energy_above_hull_meV_per_atom": 28, "magnetic_order": "antiferromagnetic"}, "notes_on_the_results": {"notes": ["The conductivity would be 14% higher without four-phonon scattering, and unchanged in the relaxation-time approximation.", "Our own correction for the longest sound waves, which phono3py's mesh samples poorly, gives 13% of the conductivity.", "The grains' walls are taken to scatter every phonon. The conductivity in grains includes 0.68 W/(m K) of tunnelling, which was calculated again with the walls' scattering added to the modes' widths. The values by axis within one grain include tunnelling.", "Tunnelling isn't calculated again for the mean values without four-phonon scattering and with one isotope of each element, but is held at 0.68 W/(m K).", "By the fitted force constants, the lowest optical mode at Γ is 137 cm⁻¹, moving the atoms mostly along c, with 80% of its kinetic energy on Mn and 20% on Zr; and the lowest mode of the waves that double the cell, at q = (0, 1/2, 1), is 94 cm⁻¹, with 42% of its kinetic energy on Mn, 41% on Zr and 17% on O. A mode can be low because its atoms are heavy, so these shares needn't show which atom is held most loosely.", "At 600 K its phonons are strongly damped. Heat then also shifts their frequencies, which is left out, and can change the value by a third or more.", "A separate calculation of its harmonic spectrum, by frozen waves, found no imaginary mode at its own wavevectors."]}, "run_times": {"this_property": ["Drawing of randomly displaced supercells: 2 s on 4 vCPUs (AMD EPYC).", "r²SCAN+U single point, 89 runs (spin-polarised): from 9 s (50 atoms, 6 k-points) to 27 s (30 atoms, 18 k-points) on 16 vCPUs, summing to 23 min.", "r²SCAN+U single point, 57 runs (spin-polarised): from 9 s (30 atoms, 9 k-points) to 87 s (50 atoms, 6 k-points) on 4 vCPUs, summing to 28 min.", "PBEsol+U single point, 2 runs (10 atoms, spin-polarised): 15 s (108 k-points) and 20 s (7×7×7 k-mesh) on 4 vCPUs.", "PBEsol+U relaxation (10 atoms, 108 k-points, spin-polarised, 6 steps): 10 s on 4 vCPUs (AMD EPYC 9R45).", "PBEsol+U single point with band energies, 3 runs (10 atoms, 7×7×7 k-mesh, spin-polarised): from 10 s (bands at 13 k-points) to 37 s (bands at 88 k-points) on 4 vCPUs, summing to 61 s.", "PBEsol+U DFPT permittivity and Born charges with their ground state (10 atoms, 108 k-points, 144-point k-mesh for the field's response in a reduced basis, 384-point k-mesh for the sum of the electric susceptibility, spin-polarised): 9.3 min on 4 vCPUs (Intel Xeon Platinum 8259CL).", "phono3py and FourPhonon, phonon Boltzmann transport with three-phonon scattering and randomly sampled four-phonon processes, after a fit of force constants to given forces (10 atoms, 1,089 three-phonon q-points): 4.2 min on 16 vCPUs (AMD EPYC).", "Together these used 9.8 vCPU-hours."]}}